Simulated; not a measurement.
{"material": "amorphous Si₅₈Mg₃₄Ca₈ oxynitride with 24% N", "family": "silicate glasses and oxynitrides", "design": {"base": "Si", "second": "Mg", "second_percent": 34, "third": "Ca", "third_percent": 8, "fourth": null, "fourth_percent": 0, "nitrogen": 24}, "nominal_atomic_percent": {"Ca": 3.32, "Mg": 14.1, "N": 14.04, "O": 44.47, "Si": 24.06}, "method": "The learned potential PET-MAD-S 1.6 cooled 6 melts of about 100 atoms (starting temperature 3700 to 4100 K) at 81 to 90 K/ps, with its pressure corrected to DFT's, to 45% of their starting temperature, and then to 300 K in a few ps. r²SCAN+rVV10 then relaxed each glass's atoms and volume at 0 K. Springs kept the hot anions from pairing. So fast a quench leaves more disorder than a real glass has, and the composition may really crystallise or unmix. VASP then calculated the cells in r²SCAN+rVV10 at one k-point, without spin. A cell counts as relaxed if no force is over 0.15 eV/Å. A learned potential proposes how the ions follow a strain or a field, and directions in which it slides are pinned. That can leave one cell's modulus a fifth too high. The moduli are Voigt's averages, an upper bound. Neighbours are counted within 1.32 times the cation's usual distance to its three nearest anions, and their means are over the cations. The mean bond length averages each kind of bond's median. The formation energy is from the elements' crystals and molecules, whose runs had their own cutoff and k-meshes, with no correction. The electrons' responses are plain r²SCAN's. The spectrum is of independent electrons on a finer mesh, with the empty bands raised by HSE06's shift. Tauc's line is fitted where α is 30,000 to 200,000 per cm, and no gap is given where it ends well below the cells' lowest transitions. The index is at 633 nm, from ε∞ in a finite field, with that spectrum's dispersion.", "check_against_measurements": {"summary": "Against measurements on dense films and bulk glasses of oxides and oxynitrides, this method's mean error, and its root-mean-square error in a change, were: density 1% low and 5% (45 cases); Young's modulus 18% low and 21% (29 cases); index 1% high and 3% (34 cases); dielectric constant κ 3% low and 37% (76 cases); Tauc gap 13% low and 23% (31 cases, and 1 with no value). Over amorphous materials of all sorts, they were 1% high and 2% for 50 bond lengths, and 1% high and 13% for 53 coordination numbers. No formation energy or thermal conductivity was compared.", "properties": {"density": {"bar": "met", "least_change_taken_as_resolved": "12%"}, "Young's modulus": {"bar": "missed, with an error in a change of 21% (23% among films), against a bar of 11% and 64% for predicting no change", "least_change_taken_as_resolved": "26%"}, "refractive index": {"bar": "missed, with an error in a change of 4.1% among films, against a bar of 3.5% and 19% for predicting no change", "least_change_taken_as_resolved": "7%"}, "dielectric constant κ": {"bar": "missed, with an error in a change of 37% (45% among films), against a bar of 15% and 90% for predicting no change", "least_change_taken_as_resolved": "45%"}, "Tauc gap": {"bar": "missed, with an error in a change of 23%, against a bar of 9% and 39% for predicting no change", "least_change_taken_as_resolved": "26%"}, "mean bond length": {"bar": "missed, with an error in a change of 2.7% among films, against a bar of 2% and 22% for predicting no change", "least_change_taken_as_resolved": "4%"}, "mean coordination number": {"bar": "missed, with an error in a change of 13% (15% among films), against a bar of 10% and 69% for predicting no change", "least_change_taken_as_resolved": "17%"}}}, "density_g_per_cm3": {"mean": 2.764, "standard_error": 0.018, "cells": 6}, "youngs_modulus_gpa": {"mean": 112.911, "standard_error": 2.927, "cells": 6}, "refractive_index": {"mean": 1.687, "standard_error": 0.007, "cells": 4}, "static_dielectric_constant": {"mean": 7.716, "standard_error": 0.092, "cells": 4}, "tauc_gap_ev": {"mean": 5.391, "standard_error": 0.059, "cells": 4}, "mean_coordination": {"mean": 4.379, "standard_error": 0.025, "cells": 6}, "mean_bond_length_angstrom": {"mean": 1.889, "standard_error": 0.008, "cells": 6}, "formation_energy_ev_per_atom": {"mean": -2.536, "standard_error": 0.009, "cells": 6}, "reuss_lower_bound_on_youngs_modulus_gpa": 106.397, "neighbours": {"Ca": {"N": {"number": 1.1, "median_distance_angstrom": 2.514}, "O": {"number": 5.15, "median_distance_angstrom": 2.441}}, "Mg": {"N": {"number": 1.071, "median_distance_angstrom": 2.145}, "O": {"number": 3.512, "median_distance_angstrom": 2.015}}, "N": {"Ca": {"number": 0.262, "median_distance_angstrom": 2.514}, "Mg": {"number": 1.071, "median_distance_angstrom": 2.145}, "Si": {"number": 2.19, "median_distance_angstrom": 1.704}}, "O": {"Ca": {"number": 0.387, "median_distance_angstrom": 2.441}, "Mg": {"number": 1.109, "median_distance_angstrom": 2.015}, "Si": {"number": 1.474, "median_distance_angstrom": 1.642}}, "Si": {"N": {"number": 1.278, "median_distance_angstrom": 1.704}, "O": {"number": 2.722, "median_distance_angstrom": 1.642}}}, "spectrum": {"note": "Near and below the gap it includes the defect states that so fast a quench leaves.", "photon_energy_ev": [4.4, 4.9, 5.4, 5.9, 6.4, 6.9, 7.4, 7.9, 8.4], "epsilon_2": [0.009, 0.015, 0.051, 0.137, 0.258, 0.539, 0.87, 1.173, 1.66]}, "notes_on_the_results": {"remarks": ["HSE06's highest filled and lowest empty levels at Γ, which may be a defect's, lie 4.38, 4.57, 4.46, 4.00 eV apart in the cells. It puts the six levels on each side of the gap 1.00 eV further apart, on average, than r²SCAN does.", "Tauc's line is fitted to the cells' mean r²SCAN spectrum of independent electrons, raised by that much, where α is 30,000 to 200,000 cm⁻¹. α first reaches 10,000 cm⁻¹ at 5.55 eV and 100,000 cm⁻¹ at 6.95 eV.", "The cells' own indices are 1.678, 1.683, 1.707, 1.678, and those cells' mean density is 2.766 g/cm³."]}, "run_times": ["melt and quench on the learned potential PET-MAD-S 1.6 (with VASP's single points, to correct its pressure), 6 runs (99 to 101 atoms): 5,185 to 7,983 s each on 4 vCPUs (AMD EPYC).", "r²SCAN+rVV10 relaxation in VASP, 6 runs (99 to 101 atoms): 225 to 579 s each on 16 vCPUs (AMD EPYC, Intel Xeon).", "r²SCAN response to a field in VASP, 4 runs (99 to 101 atoms): 899 to 1,563 s each on 16 vCPUs (AMD EPYC).", "r²SCAN+rVV10 force constants in VASP, 4 runs (99 to 101 atoms): 398 to 782 s each on 16 vCPUs (AMD EPYC, Intel Xeon).", "r²SCAN+rVV10 elastic constants in VASP, 6 runs (99 to 101 atoms): 572 to 1,198 s each on 16 vCPUs (AMD EPYC, Intel Xeon).", "HSE06 levels in VASP, 4 runs (99 to 101 atoms): 80 to 127 s each on 16 vCPUs (AMD EPYC, Intel Xeon).", "r²SCAN optical spectrum in VASP, 4 runs (99 to 101 atoms): 428 to 636 s each on 16 vCPUs (AMD EPYC, Intel Xeon)."]}